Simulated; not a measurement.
{"material": "amorphous SiO₂/largely crystalline HfO₂ with an oxide layer of W, at 3.6×10¹⁴ cations/cm²", "family": "thinner and thicker dipole layers between amorphous silica and largely crystalline hafnia", "design": {"dopant": "W", "codopant": null, "share": 50, "cations": 4}, "added_cations_1e14_per_cm2": {"W": 3.63}, "method": "Learned potentials made this structure. NEP89 quenched the two films, and PET-MAD relaxed them, and then, with every mass set to 25 u, melted the middle of the stack at 5000 K, held it at 3200 K for 4.5 ps, cooled it to 1400 K in 9 ps and then to 100 K, and relaxed it. r²SCAN at 500 eV (PAW, Γ point, dipole correction) then relaxed it for up to 12 steps, towards 0.12 eV/Å. Atoms tagged 0 stayed where the potentials put them, and those tagged 2 moved as one body. The undoped stacks' and crystalline oxides' values were calculated beforehand in the DFT code, with the same PAW files. A threshold shift is the vacuum step of a blank, which is the same stack with a layer of HfO₂, less this stack's. The blank's layer has as many cations as this one. What HSE06 adds to the blank is taken from a blank with eight. No cell was tested for whether bonds still join the silica to the hafnia.", "check_against_measurements": "At this dose the method failed its check. With La, Al and Y, mean shifts from the blank were 0.165 V off, where predicting no shift gives 0.166, though the three came out in the measured order. From the stack with no layer, which wasn't the check's zero, they were 0.05 V off. The measured values were interpolated or scaled from other doses, and the other elements and quantities are unchecked at this one. No measured shift was compared for W.", "limits": "There is no silicon channel, gate metal or fixed charge, and the layer was put at the interface by hand. The potentials have no explicit long-range electrostatics. PET-MAD's energies favour large dipoles more than r²SCAN's do, so it probably exaggerates differences between layers. The slab's free faces can set its gap. The melt's height is fixed by an assumed volume for each oxide, which the added thickness mostly repeats.", "note": "This is one small glass. Its step scatters from glass to glass by 0.6 to 1.2 V, depending on the layer, so only the mean of many is a prediction. A state's shares are as the DFT code divides it among the atoms, and another division would give other shares.", "zero_of_the_shifts": "The blank only adds HfO₂ to HfO₂, which should shift nothing, yet its vacuum step lies 0.21 ± 0.05 V from that of the stack with no layer, for an unknown cause. So the zero of these shifts is unsure by about that much, and those from the blank were mostly more negative than the measured ones. This layer's mean shift is negative from the blank and positive from the stack with no layer, so the calculation doesn't show which way it moves a threshold.", "threshold_shift_of_all_cells_V": {"mean": -0.189, "standard_error": 0.075, "cells": 126, "mean_from_the_stack_with_no_layer": 0.023}, "r2SCAN": {"vacuum_step_hafnia_less_silica_eV": -1.938, "slab_gap_eV": 3.397, "highest_filled_state_shares": {"Si": 0.0, "O": 0.96, "Hf": 0.04, "W": 0.0}, "lowest_empty_state_shares": {"Si": 0.0, "O": 0.39, "Hf": 0.06, "W": 0.55}, "threshold_shift_V": 0.118, "largest_force_left_eV_per_angstrom": 0.097, "dopants": {"W": {"effective_coordination_number": 4.49, "oxygen_bond_angstrom": 1.835, "share_of_its_oxygens_on_Si": 0.12, "share_of_its_oxygens_on_Hf": 0.59}}, "Si_O_Si_bridges": 47, "oxygens_on_one_Si": 2, "O_O_bonds": 0}, "structure_from_the_learned_potentials": {"cell_angstrom": [10.5, 10.5, 29.0], "elements": "Si Si Si O O O O O Si O O O O O O O O O Si O Si O O O Si O O O O O Si O Si O O Si Si O Si Si Si O O O Si O O O Si O O Si O Si Si O O O O O O O O Si O O O Si Si O Si Si Hf O O Hf Hf O Hf O O O O O O Hf O Hf O Hf Hf O O Hf Hf O O O O Hf O O Hf O O O O Hf Hf Hf O Hf O O O O O Hf O O O O O Hf O Hf Hf O Hf O O O Hf O Hf O O O O O Hf O O O O O W W O O O O O W O O O W O O", "tags": "1010001100100101101101001010101101011000111101100110110100011001010110001221222122211212222212121222111211211122111121211121212211112222212111211111111111111111", "positions_angstrom": [[4.918, 8.11, 11.446], [5.356, 6.507, 6.008], [5.452, 1.707, 9.331], [4.18, 5.397, 5.847], [1.628, 4.806, 5.775], [1.114, 8.47, 7.942], [4.874, 2.72, 10.428], [5.02, 4.084, 12.553], [8.049, 5.33, 6.219], [6.78, 2.412, 8.672], [1.454, 10.273, 17.501], [6.089, 2.103, 6.156], [2.906, 4.525, 8.071], [3.408, 1.909, 12.501], [0.042, 10.028, 6.143], [8.813, 2.915, 11.579], [5.005, 6.727, 12.284], [6.75, 5.894, 5.414], [2.945, 5.597, 9.286], [5.765, 9.264, 12.211], [1.043, 8.726, 6.35], [5.502, 7.943, 9.94], [2.514, 9.02, 5.79], [9.442, 9.755, 8.476], [0.615, 1.758, 9.625], [4.476, 9.098, 7.694], [1.238, 4.745, 18.43], [7.927, 3.803, 6.728], [1.835, 10.167, 12.511], [8.487, 1.21, 6.925], [9.747, 4.057, 10.851], [2.017, 1.376, 10.376], [0.017, 8.71, 9.1], [9.304, 0.625, 13.09], [3.513, 2.834, 6.134], [2.044, 1.243, 12.013], [8.99, 1.28, 11.632], [0.571, 7.324, 5.689], [4.574, 1.642, 6.507], [4.758, 7.742, 8.528], [4.802, 2.566, 12.043], [10.042, 0.925, 10.487], [5.537, 0.304, 10.134], [9.71, 7.0, 16.337], [0.358, 5.767, 6.128], [0.354, 3.319, 9.909], [0.902, 9.161, 10.351], [5.62, 6.753, 7.59], [9.351, 6.058, 8.654], [1.6, 5.835, 10.161], [8.924, 4.976, 9.793], [4.083, 9.208, 6.113], [4.104, 5.224, 10.349], [1.331, 5.899, 11.774], [9.804, 0.37, 7.347], [9.663, 7.404, 9.476], [4.896, 7.964, 5.388], [0.142, 5.61, 7.749], [4.504, 1.344, 8.112], [7.771, 0.332, 11.219], [2.667, 5.338, 12.517], [0.369, 1.413, 8.052], [4.37, 0.25, 5.689], [4.204, 5.351, 11.967], [9.456, 5.36, 5.393], [3.358, 8.511, 11.271], [3.315, 7.041, 8.694], [1.809, 8.793, 11.621], [6.235, 0.179, 11.591], [8.207, 6.273, 7.54], [3.06, 4.377, 6.448], [7.349, 2.369, 7.136], [7.05, 7.839, 17.972], [9.881, 5.23, 23.555], [6.384, 8.037, 23.611], [8.12, 0.171, 19.302], [1.134, 9.188, 23.18], [9.883, 10.48, 23.556], [8.132, 3.938, 23.184], [7.098, 7.546, 15.913], [1.133, 7.718, 21.789], [1.131, 5.194, 21.597], [2.881, 5.23, 23.551], [1.859, 1.157, 15.027], [6.656, 4.996, 15.087], [2.883, 1.354, 22.081], [4.208, 6.281, 15.185], [8.135, 9.187, 23.184], [6.38, 2.788, 23.612], [6.382, 1.351, 22.086], [1.132, 3.938, 23.179], [8.13, 2.467, 21.798], [6.298, 3.97, 19.468], [2.883, 6.604, 22.081], [8.027, 5.099, 19.544], [4.641, 10.444, 21.598], [5.022, 8.114, 18.04], [2.884, 8.04, 23.606], [4.638, 5.194, 21.599], [4.633, 3.938, 23.181], [0.267, 8.486, 19.011], [3.795, 3.626, 19.469], [1.307, 10.133, 19.572], [8.133, 7.717, 21.795], [6.793, 9.132, 19.569], [8.947, 4.29, 16.238], [8.132, 5.191, 21.601], [4.835, 9.743, 19.515], [1.131, 6.52, 19.165], [2.998, 0.476, 16.506], [4.635, 7.718, 21.793], [9.88, 1.352, 22.084], [2.986, 9.121, 19.723], [9.1, 3.554, 18.867], [7.739, 5.997, 17.795], [6.429, 6.526, 19.925], [8.132, 10.442, 21.601], [3.645, 7.483, 16.64], [6.382, 5.228, 23.558], [9.934, 0.76, 19.893], [8.099, 1.476, 17.617], [2.981, 6.418, 19.96], [1.131, 10.443, 21.597], [0.006, 8.684, 16.973], [9.886, 8.04, 23.607], [5.176, 2.433, 18.529], [4.636, 9.188, 23.182], [1.13, 2.467, 21.79], [2.027, 2.976, 18.726], [3.252, 2.373, 17.338], [6.322, 1.16, 19.847], [9.758, 6.238, 19.957], [6.384, 6.602, 22.085], [4.633, 2.469, 21.792], [9.882, 6.603, 22.083], [6.383, 10.478, 23.56], [2.884, 10.481, 23.55], [0.843, 1.952, 12.835], [2.881, 2.79, 23.605], [3.591, 9.246, 15.803], [4.727, 5.422, 19.495], [2.507, 1.333, 19.896], [9.883, 2.79, 23.609], [1.738, 7.361, 17.275], [0.011, 4.98, 11.966], [5.896, 1.469, 12.538], [9.274, 2.808, 17.231], [8.224, 6.116, 15.565], [8.717, 6.277, 13.954], [4.399, 5.518, 17.496], [5.804, 3.328, 16.936], [0.444, 2.28, 17.54], [8.596, 9.246, 17.774], [5.011, 4.664, 15.799], [4.668, 0.426, 17.942], [10.454, 9.795, 15.205], [9.669, 1.978, 15.368], [0.146, 0.914, 14.377], [4.047, 3.562, 14.939], [1.16, 7.451, 12.275]]}, "structure_after_r2SCAN": {"cell_angstrom": [10.5, 10.5, 29.0], "elements": "Si Si Si O O O O O Si O O O O O O O O O Si O Si O O O Si O O O O O Si O Si O O Si Si O Si Si Si O O O Si O O O Si O O Si O Si Si O O O O O O O O Si O O O Si Si O Si Si Hf O O Hf Hf O Hf O O O O O O Hf O Hf O Hf Hf O O Hf Hf O O O O Hf O O Hf O O O O Hf Hf Hf O Hf O O O O O Hf O O O O O Hf O Hf Hf O Hf O O O Hf O Hf O O O O O Hf O O O O O W W O O O O O W O O O W O O", "tags": "1010001100100101101101001010101101011000111101100110110100011001010110001221222122211212222212121222111211211122111121211121212211112222212111211111111111111111", "positions_angstrom": [[4.865, 8.117, 11.475], [5.356, 6.507, 6.008], [5.492, 1.67, 9.32], [4.18, 5.397, 5.847], [1.628, 4.806, 5.775], [1.114, 8.47, 7.942], [4.825, 2.639, 10.404], [4.902, 4.016, 12.57], [8.049, 5.33, 6.219], [6.78, 2.412, 8.672], [1.698, 11.689, 17.764], [6.089, 2.103, 6.156], [2.906, 4.525, 8.071], [3.509, 1.708, 12.5], [0.042, 10.028, 6.143], [8.711, 2.986, 11.522], [4.917, 6.715, 12.303], [6.75, 5.894, 5.414], [2.929, 5.598, 9.286], [5.736, 9.27, 12.217], [1.043, 8.726, 6.35], [5.449, 7.944, 9.967], [2.514, 9.02, 5.79], [9.442, 9.755, 8.476], [0.575, 1.773, 9.648], [4.476, 9.098, 7.694], [1.544, 6.132, 18.721], [7.927, 3.803, 6.728], [1.73, 10.228, 12.503], [8.487, 1.21, 6.925], [9.692, 4.09, 10.82], [2.001, 1.417, 10.369], [0.017, 8.71, 9.1], [9.38, 1.301, 13.391], [3.513, 2.834, 6.134], [2.06, 1.255, 12.001], [9.008, 1.392, 11.804], [0.571, 7.324, 5.689], [4.574, 1.642, 6.507], [4.758, 7.742, 8.528], [4.815, 2.507, 12.012], [10.039, 0.992, 10.627], [5.856, 0.312, 10.116], [10.06, 8.283, 16.732], [0.358, 5.767, 6.128], [0.304, 3.34, 9.895], [0.889, 9.195, 10.341], [5.62, 6.753, 7.59], [9.351, 6.058, 8.654], [1.574, 5.854, 10.148], [8.867, 4.992, 9.767], [4.083, 9.208, 6.113], [4.055, 5.188, 10.374], [1.278, 5.933, 11.754], [9.804, 0.37, 7.347], [9.67, 7.401, 9.478], [4.896, 7.964, 5.388], [0.142, 5.61, 7.749], [4.504, 1.344, 8.112], [7.954, 0.183, 11.649], [2.584, 5.336, 12.522], [0.369, 1.413, 8.052], [4.37, 0.25, 5.689], [4.13, 5.321, 11.995], [9.456, 5.36, 5.393], [3.317, 8.565, 11.323], [3.315, 7.041, 8.694], [1.758, 8.839, 11.64], [6.362, 0.149, 11.652], [8.207, 6.273, 7.54], [3.06, 4.377, 6.448], [7.349, 2.369, 7.136], [7.342, 9.206, 18.328], [10.186, 6.67, 23.806], [6.69, 9.476, 23.862], [8.424, 1.591, 19.541], [1.44, 10.628, 23.431], [10.188, 11.92, 23.807], [8.437, 5.377, 23.435], [7.46, 8.992, 16.253], [1.438, 9.158, 22.04], [1.437, 6.633, 21.848], [3.187, 6.67, 23.802], [1.959, 2.334, 15.162], [6.965, 6.527, 15.241], [3.188, 2.794, 22.332], [4.501, 7.798, 15.442], [8.44, 10.627, 23.435], [6.685, 4.227, 23.862], [6.687, 2.791, 22.337], [1.438, 5.378, 23.43], [8.436, 3.906, 22.049], [6.601, 5.353, 19.694], [3.189, 8.044, 22.332], [8.36, 6.437, 19.77], [4.946, 11.883, 21.849], [5.336, 9.584, 18.318], [3.189, 9.48, 23.857], [4.944, 6.634, 21.85], [4.938, 5.377, 23.432], [0.602, 9.871, 19.375], [4.1, 5.019, 19.585], [1.614, 11.552, 19.838], [8.439, 9.157, 22.046], [7.083, 10.57, 19.87], [9.197, 5.633, 16.292], [8.437, 6.63, 21.852], [5.139, 11.205, 19.748], [1.448, 7.89, 19.484], [3.187, 1.895, 16.671], [4.941, 9.158, 22.044], [10.186, 2.791, 22.335], [3.3, 10.576, 20.018], [9.383, 4.964, 18.89], [8.028, 7.339, 18.049], [6.756, 7.925, 20.158], [8.437, 11.881, 21.852], [3.946, 8.924, 16.952], [6.688, 6.668, 23.809], [10.233, 2.207, 20.132], [8.382, 2.829, 17.805], [3.317, 7.826, 20.222], [1.436, 11.883, 21.848], [0.307, 9.995, 17.346], [10.191, 9.479, 23.858], [5.503, 3.848, 18.673], [4.942, 10.628, 23.433], [1.436, 3.906, 22.041], [2.314, 4.354, 18.852], [3.528, 3.784, 17.436], [6.614, 2.588, 20.066], [10.05, 7.618, 20.213], [6.69, 8.041, 22.336], [4.939, 3.908, 22.043], [10.187, 8.042, 22.334], [6.689, 11.918, 23.811], [3.19, 11.92, 23.801], [1.038, 2.25, 12.791], [3.186, 4.23, 23.856], [3.869, 10.669, 16.097], [5.04, 6.797, 19.734], [2.766, 2.8, 20.113], [10.188, 4.229, 23.86], [2.058, 8.753, 17.618], [-0.063, 5.03, 11.941], [5.996, 1.508, 12.492], [9.54, 4.152, 17.27], [8.562, 7.568, 15.845], [9.101, 7.851, 14.268], [4.776, 7.005, 17.734], [6.071, 4.797, 17.083], [0.752, 3.752, 17.543], [8.922, 10.589, 18.129], [5.342, 6.179, 15.961], [4.911, 1.868, 18.175], [10.681, 10.926, 15.525], [9.832, 3.162, 15.409], [0.259, 1.92, 14.532], [4.411, 5.153, 14.977], [1.116, 7.479, 12.263]]}, "run_times": ["melt and quench of 2 cells with the learned potential PET-MAD, 64 runs (160 atoms): 2,167 to 4,503 s each on 4 vCPUs (AMD EPYC, Intel Xeon).", "r²SCAN relaxation, 128 runs (160 atoms): 120 to 863 s each on 16 vCPUs (AMD EPYC, Intel Xeon).", "HSE06 single point, 4 runs (160 atoms): 440 to 1,287 s each on 16 vCPUs (AMD EPYC, Intel Xeon)."]}